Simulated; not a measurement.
{"formula": "Ba8Bi4O17", "space_group": "I4mm", "property": "relaxed structure and formation energy", "method": {"name": "r²SCAN", "program": "dft", "known_error": "On oxides and halides in our tests, it missed measured formation enthalpies by 0.07 eV per atom and volumes by 1% on average. Its competing phases and elements may have used any of our builds. Put on one zero, their energies agreed within 0.13 meV per atom in nine of ten, but about one magnetic run in fifty ended in another state."}, "notes": ["A learned potential took the relaxation's first steps, and DFT finished it. No distortion of lower symmetry was looked for, except any that an order of spins or orbitals brings, so the crystal may be unstable against one.", "The values with spin–orbit coupling rest on a further run, with no atom moved. All the others leave it out. In our tests on four compounds of Pb, formation energies lay 0.12 eV per atom below measured enthalpies on average without the coupling, and 0.03 below with it.", "The hull is built from a list of measured and predicted phases of these elements, in the same method. Most of those were relaxed by a learned potential and then loosely by DFT, which in a few left the potential's cell as it was.", "Without spin–orbit coupling, which lowers free atoms of Tl, Pb, Bi and Po, the cohesive energy is too high.", "A label such as Ba1 counts that element's sites, in the structure's order.", "The formation energy is relative to bcc Ba, rhombohedral Bi and O₂ molecules.", "The relaxed crystal is itself among the listed phases, one from the Materials Project.", "The gap in r²SCAN is typically 20 to 30% too narrow, by our tests."], "structure": {"cell": {"a": 6.312, "c": 26.973}, "sites": [["Ba", "2a", 0, 0, 0], ["Ba", "2a", 0, 0, 0.3457], ["Ba", "4b", 0, 0.5, 0.0839], ["Ba", "4b", 0, 0.5, 0.2405], ["Ba", "4b", 0, 0.5, 0.4287], ["Bi", "2a", 0, 0, 0.1732], ["Bi", "2a", 0, 0, 0.5128], ["Bi", "2a", 0, 0, 0.6718], ["Bi", "2a", 0, 0, 0.8487], ["O", "2a", 0, 0, 0.0978], ["O", "2a", 0, 0, 0.2511], ["O", "2a", 0, 0, 0.4376], ["O", "2a", 0, 0, 0.5955], ["O", "2a", 0, 0, 0.7727], ["O", "8c", 0.2204, 0.2204, 0.8728], ["O", "8c", 0.2323, 0.2323, 0.5187], ["O", "8c", 0.2417, 0.2417, 0.1789]], "relaxed_in": "r²SCAN", "before_relaxation": {"source": "a calculated one from the Materials Project", "space_group": "I4mm", "cell": {"a": 6.418, "c": 27.487}, "sites": [["Ba", "2a", 0, 0, 0], ["Ba", "2a", 0, 0, 0.3454], ["Ba", "4b", 0, 0.5, 0.0819], ["Ba", "4b", 0, 0.5, 0.2396], ["Ba", "4b", 0, 0.5, 0.4274], ["Bi", "2a", 0, 0, 0.174], ["Bi", "2a", 0, 0, 0.5119], ["Bi", "2a", 0, 0, 0.6713], ["Bi", "2a", 0, 0, 0.8483], ["O", "2a", 0, 0, 0.0982], ["O", "2a", 0, 0, 0.252], ["O", "2a", 0, 0, 0.4367], ["O", "2a", 0, 0, 0.5946], ["O", "2a", 0, 0, 0.7718], ["O", "8c", 0.2209, 0.2209, 0.8732], ["O", "8c", 0.2329, 0.2329, 0.5177], ["O", "8c", 0.2431, 0.2431, 0.1803]]}}, "values": {"formation_energy_eV_per_atom": -2.145, "energy_above_hull_meV_per_atom": 45, "cohesive_energy_eV_per_atom": 4.69, "band_gap_eV": 1.2, "gap_is_direct": false, "least_direct_gap_eV": 1.67, "density_g_per_cm3": 6.82, "volume_Å3_per_atom": 18.53, "magnetic_order": "none", "formation_energy_with_spin_orbit_eV_per_atom": -2.084, "band_gap_with_spin_orbit_eV": 1.14, "least_direct_gap_with_spin_orbit_eV": 1.66, "dimensions_of_bonding": 3, "is_polar": true, "nearest_neighbours_Å": {"Bi–O": 2.03, "Ba–O": 2.44}, "neighbours": {"Ba1": "5 O (4 at 2.44 and 1 at 2.64 Å)", "Ba2": "6 O (1 at 2.48, 1 at 2.55 and 4 at 2.60 Å) [BaO₆ octahedron, angles 74 to 106°]", "Ba3": "12 O at 2.85 to 3.40 Å [BaO₁₂ cuboctahedron]", "Ba4": "8 O (4 at 2.78, 2 at 3.17 and 2 at 3.27 Å)", "Ba5": "10 O (4 at 2.71, 2 at 3.16 and 4 at 3.30 Å)", "Bi1": "6 O (1 at 2.03, 1 at 2.10 and 4 at 2.16 Å) [BiO₆ octahedron, angles 86 to 94°]", "Bi2": "6 O (1 at 2.03, 4 at 2.08 and 1 at 2.23 Å) [BiO₆ octahedron, angles 86 to 94°]", "Bi3": "6 O (1 at 2.06, 4 at 2.31 and 1 at 2.72 Å)", "Bi4": "5 O (1 at 2.05 and 4 at 2.07 Å) [BiO₅ square pyramid]", "O1, O2 and O3": "1 Bi at 2.03 to 2.10 Å and 5 Ba (1 at 2.48 to 2.64 and 4 at 3.16 to 3.18 Å)", "O4": "2 Bi at 2.06 and 2.23 Å (180° apart) and 4 Ba at 3.17 Å", "O5": "2 Bi at 2.05 and 2.72 Å (180° apart) and 4 Ba at 3.27 Å", "O6": "1 Bi at 2.07 Å and 3 Ba (1 at 2.60 and 2 at 2.71 Å)", "O7": "1 Bi at 2.08 Å and 5 Ba (1 at 2.44, 2 at 2.85 and 2 at 3.30 Å)", "O8": "2 Bi at 2.16 and 2.31 Å (171° apart) and 4 Ba (2 at 2.78 and 2 at 3.40 Å)"}, "shortest_distances_of_other_pairs_Å": {"Ba–Bi": 3.64, "Ba–Ba": 3.7}, "lowest_mixture_of_other_formulas": [{"formula": "Ba4Bi2O9", "space_group": "P-1", "share_of_atoms": 0.517, "formation_energy_eV_per_atom": -2.152, "structure_is_by_analogy": true}, {"formula": "Ba2BiO4", "space_group": "P1", "share_of_atoms": 0.483, "formation_energy_eV_per_atom": -2.232, "structure_is_by_analogy": true}], "energy_above_that_mixture_meV_per_atom": 45}, "notes_on_the_results": {"notes": ["Through its 5 to 12 O, each Ba shares faces with 4 to 8 Ba and 0 to 6 Bi, edges with 0 to 4 Ba and 0 to 2 Bi, and corners with 0 to 12 Ba and 0 to 6 Bi. Through its 5 to 6 O, each Bi shares faces with 0 to 8 Ba, edges with 0 to 4 Ba, and corners with 0 to 8 Ba and 1 to 6 Bi (Bi–O–Bi 171 to 180°).", "Another structure of this formula, one from the Materials Project in space group Cm, lies 35 meV per atom below the crystal. That structure has a formation energy of −2.181 eV per atom and 18.0 Å³ per atom, and is listed with 29 atoms in its primitive cell. On its own mesh of k-points, that structure's gap is 1.4 eV in r²SCAN.", "No moments survive from a start with parallel spins.", "The band gap is indirect, from the zone-boundary point k = (0.5, 0.5, 0.5) to the zone-boundary point k = (0.5, 0, 0.5). The least direct gap lies at the zone-boundary point k = (0.5, 0.5, 0.5). Here k is in the reciprocal axes of the conventional cell."]}, "run_times": {"relaxation_and_ground_state": ["The learned potential PET-MAD, first guess at the structure, which DFT may not use (29 atoms): 15 s on 4 vCPUs (AMD EPYC).", "r²SCAN single point, 3 runs (29 atoms): from 22 s (25 k-points) to 39 s (72 k-points) on 4 vCPUs (AMD EPYC), summing to 94 s.", "r²SCAN relaxation (29 atoms, 25 k-points, 9 steps): 19 s on 16 vCPUs (AMD EPYC).", "r²SCAN single point with band energies, 2 runs (29 atoms, 25 k-points): 17 s (bands at 26 k-points) and 17 s (bands at 22 k-points) on 16 vCPUs (AMD EPYC).", "r²SCAN+SOC single point with band energies (29 atoms, 25 k-points, bands at 10 k-points): 31 s on 16 vCPUs (AMD EPYC).", "Together these used 30 vCPU-minutes."]}}